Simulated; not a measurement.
{"formula": "MnInMoF6", "space_group": "P-31c", "property": "magnetic ordering temperature, exchange couplings and magnons", "method": {"name": "r²SCAN+U (U = 1.7 eV on Mn and 2.7 eV on Mo) fit to collinear orders' energies, with a classical Monte Carlo", "program": "The DFT code and UppASD 6.0.2", "known_error": "On oxides and fluorides with a U it was mostly too low, and came within a quarter of the measured ordering temperature for 7 of 9 in our first test but only 1 of 11 in a second, where it gave 0.1 to 2 times the measured one, and it was far too high for a ferromagnetic iodide."}, "notes": ["These values belong to the calculated collinear order, which may well not be the real one, and another order would have others.", "The couplings are from the energies of collinear orders, with the relaxed crystal held. 12 runs were made, in cells of up to 36 atoms. The k-meshes have 16 to 32 points.", "The Curie–Weiss temperature is much rougher than an ordering temperature, and can have the wrong sign where couplings compete.", "A coupling's neighbours are the number of such pairs that an atom of its first site has, on average.", "With a U the couplings and magnons may still be too strong. Classical spins order too low, which can hide that in the temperature.", "The remaining notes are on the crystal's structure and ground state.", "The gap in r²SCAN+U may be too narrow, but a U on Mo or W can also open a gap in a crystal that is really a metal.", "r²SCAN+U can choose the wrong magnetic order, or give one to a crystal that really has none."], "caution": "Some of these results are doubtful; see the notes after them.", "values": {"curie_temperature_K": 16, "mean_field_temperature_K": 44, "curie_weiss_temperature_K": 39, "model_keeps_the_order": true, "magnon_bandwidth_meV": 12, "mean_spins_with_what_they_induce_μB": {"Mn": 5.0, "Mo": 3.0}, "chief_couplings": [{"pair": "Mn–Mo", "distance_Å": 3.27, "neighbours": 3, "J_meV": 3.74}, {"pair": "Mn–Mn", "distance_Å": 5.67, "neighbours": 6, "J_meV": 0.03}]}, "structure": {"cell": {"a": 5.67, "c": 11.472}, "sites": [["Mn", "2c", "1/3", "2/3", 0.25], ["In", "2b", 0, 0, 0], ["Mo", "2d", "2/3", "1/3", 0.25], ["F", "12i", 0.0079, 0.3717, 0.6551]], "relaxed_in": "r²SCAN+U (U = 1.7 eV on Mn and 2.7 eV on Mo)", "starting_structure": "a calculated one from the Alexandria database"}, "ground_state": {"method": "r²SCAN+U", "program": "dft", "energy_above_hull_meV_per_atom": 65, "magnetic_order": "ferromagnetic", "kind_of_order_is_decided_in_this_method": false}, "notes_on_the_results": {"notes": ["They are fitted to E = −Σ J e·e over pairs of unit vectors, so a positive J favours parallel spins. There are 7 couplings, out to 6.6 Å, which take in those of longer bonds. Of the couplings, 5 are too small to tell from none, and taken as none. The fit misses the energies by 0.02 meV per spin, where those energies span 11 meV per spin.", "All of one atom's couplings add up to: Mn +11.4, Mo +11.2 meV.", "In the model this order is stable against every small turn, so no spiral, canting or other order lies lower.", "In one direction its order has next to no stiffness, since its layers or chains are hardly coupled or since couplings cancel, and a lone layer or chain of such spins never quite orders. So the Monte Carlo's figure is only an estimate: the temperature at which the order spreads across the finite sample that was simulated, or across one of its layers. Whether and where the real crystal orders would depend on its anisotropy and on quantum fluctuations, which are left out.", "The magnons are from linear spin-wave theory without anisotropy, and some spins twist almost freely, at least in one direction, so no stiffness is given for the long waves.", "With the same couplings, quantum spins that all had one S would have mean-field and Curie–Weiss temperatures (S + 1)/S times as large as these classical ones. But the model's moments differ in size, and if the real spins do too, no such factor holds.", "The remaining notes are on the crystal's structure and ground state.", "The lowest calculated mixture of competing phases rests on the fitted energy of Mo, with which that metal's compounds are usually off by 0.1 eV for each of its atoms, and seldom by over 0.3. Alloys and other metal-rich compounds of Mo are left out in r²SCAN+U, and one of them might lower the mixture.", "The magnetic order is undecided, since the lowest states are too close to rank with confidence.", "The gap depends on the order: in r²SCAN+U and on the same k-points, another state, with opposed spins and no net moment, has a gap that is 0.28 eV wider."]}, "run_times": {"this_property": ["r²SCAN+U single point, 5 runs (18 atoms, 32 k-points, spin-polarised): 18 to 22 s each on 4 vCPUs (AMD EPYC), summing to 1.7 min.", "r²SCAN+U single point, 7 runs (36 atoms, 16 k-points, spin-polarised): 11 to 22 s each on 16 vCPUs (AMD EPYC), summing to 2.0 min.", "UppASD, classical Heisenberg Monte Carlo temperature scan with the model's ground state and spin waves (4 spins and 12 couplings per cell, supercells of some thousands of spins): 43 s on 16 vCPUs (AMD EPYC).", "Together these used 50 vCPU-minutes."]}}